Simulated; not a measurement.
{"step": "Al(C2H5)I2* → AlI2* + C2H5*", "face": "Al₃Sc(111)", "about": "Part of a network of reactions for the thermal atomic layer deposition of Al3Sc on itself. The slab was cut from the crystal at rev-vdW-DF2's lattice (a = 4.094 Å), and is 7.3 Å thick, with its lowest 50% of atoms held and Al and Sc outermost. In rev-vdW-DF2 it had the lowest surface energy of 9 endings of 5 low-index faces that aren't polar, each in its smallest cell, at chemical potentials midway between those of the film's equilibria with its two neighbouring solids. In rev-vdW-DF2's tests of this slab with Cl, CO and an adatom, a finer k-mesh than the energies' moved an energy of adsorption by up to 0.03 eV (2.3%), a wider cell (where the site was the same) by 0.04 eV (2.8%), and more held layers by 0.11 eV (7.6%), where the percentages are of those energies' mean size.", "method": "Plane-wave PAW DFT in our DFT code. rev-vdW-DF2 made the structures and vibrations, from starts that learned potentials proposed, and r²SCAN+rVV10, optB88-vdW and RPBE are single points on those structures. optB88-vdW is close kin to rev-vdW-DF2, so their agreement shows little, and RPBE has no dispersion, so it binds large fragments too weakly. A star marks what is adsorbed. Each fragment is alone in its cell on a clean face, where a film that grows is crowded and rough. Energies are electronic, with no zero-point energy unless they say so. The slab is Al48Sc16, with its lowest 32 atoms held, in a cell of 1.16 nm² by 25 Å, with a dipole correction. Its k-mesh is 2×2 shifted for structures and 3×3 shifted for energies, which are extrapolated from a Gaussian smearing of 0.2 eV. Each energy had a search for lower electronic states. rev-vdW-DF2's also tested for a magnet, and the other methods have spin only where it found one. Wavenumbers are with the slab held still, so by the reduced mass the stretch of a bond to one of its atoms is too low, by up to about half where that atom is much the lighter. Reactants and products are each at their lowest found, and apart, from runs that aren't among those timed here. Free molecules and solids were relaxed in rev-vdW-DF2 too, in cells and meshes of their own, and each method has one cutoff for them and the slab. Atoms count as bonded within 1.22 times the sum of their covalent radii plus 0.1 Å, and hollows of different stacking aren't told apart.", "search": "The learned potential PET-MAD began 18 scans and 40 guesses with the bonds half made, and refined the lowest, which it also tried at 24 other places. Another learned potential climbed from 32 copies of the lowest tops. DFT tried 4 of the lowest paths, and a lower one may exist. Moves between sites and conformers are taken to be faster than the step. One calculator jumped between all these structures, which is the likely cause of any warning on its trajectory's energy.", "known_errors": ["Against 15 barriers of small molecules on Ru, Rh, Ir and NiAl, derived from measurements (three are those of functionals that match molecular beams, one of them RPBE), the mean absolute error was 0.41 eV (46% of the mean size) in rev-vdW-DF2, 0.50 (55%) in r²SCAN+rVV10, 0.35 (39%) in optB88-vdW and 0.16 (18%) in RPBE. On average rev-vdW-DF2 put the 7 from the gas 0.56 eV (77%) too low, the 5 splittings on the surface 0.29 eV (31%) too low and the 3 recombinations 0.28 eV (22%) too high. In rev-vdW-DF2, 29 differences between them of over 0.2 eV (0.87 on average) were 58% off, and 86% had the right sign. So rev-vdW-DF2 missed our pass mark (0.2 eV and 25%, with differences under 50% off and 85% right in sign). RPBE met it. Trends between faces are barely tested. No measured case had a halogen, a precursor or a large ligand, or was on Mo or a silicide.", "In all 26 whole reactions that were checked against tabulated enthalpies (of metal halides, carbonyls and RuO₄), all four methods put the way from the gaseous precursor to the film too far uphill, by a mean 1.6 to 1.9 eV a molecule (47% to 57% of the mean size). Their spread doesn't show this error, and how it's shared among the steps is unknown.", "A random 162 steps were searched again on PET-MAD alone, about three times as hard and from another seed. In rev-vdW-DF2 its top was over 0.1 eV lower (about 14% of a typical barrier) in 24, and that much higher in 11. Only 10 of the lower ones were converged saddles that lead to the products, and those were at most 0.5 eV lower.", "As a test of the program alone, VASP made r²SCAN+rVV10 single points on the same structures for 1099 steps of smaller fragments without spin. Its barriers differed from our DFT code's by a mean 0.004 eV (0.6% of their mean size), and by at most 0.03."], "outcome": "The top is a saddle that was converged on DFT's forces, with a negative curvature along its mode. DFT relaxations from its two sides gave the structures before and after it. Those could stop at 0.05 eV/Å, so either may be a shelf and no true minimum.", "top_above_the_reactants_eV": {"rev-vdW-DF2": 1.11, "r²SCAN+rVV10": 1.12, "optB88-vdW": 1.13, "RPBE": 1.21, "range": "0.10 eV, 9% of their mean size (0.02 eV without RPBE)"}, "top_above_the_free_molecule_eV": {"rev-vdW-DF2": -1.25, "r²SCAN+rVV10": -1.29, "optB88-vdW": -1.26, "RPBE": 0.11, "range": "1.40 eV, 143% of their mean size (0.04 eV without RPBE)", "signs": "differ, but only by RPBE's"}, "reaction_energy_eV": {"rev-vdW-DF2": 0.46, "r²SCAN+rVV10": 0.42, "optB88-vdW": 0.51, "RPBE": 0.56, "range": "0.14 eV, 29% of their mean size (0.09 eV without RPBE)", "signs": "agree"}, "rates": {"about": "By transition-state theory, at kT/h over the highest in free energy of the top and the two sides, with no tunnelling, diffusion or count of equivalent paths. Where two fragments meet, a constant is per site, and is to be multiplied by both coverages. The adsorbate's atoms vibrate harmonically on a rigid slab, with imaginary modes and those under 50 cm⁻¹ raised to that, which understates the entropy of what is loosely bound.", "°C": [200, 300, 400], "forward": {"rev-vdW-DF2_zero_point_change_to_the_top_eV": -0.04, "rev-vdW-DF2_prefactor_over_the_top_at_300_°C_per_s": "2.1e+12", "log10_rate_constant_per_s": {"rev-vdW-DF2": [0.8, 2.9, 4.3], "r²SCAN+rVV10": [0.8, 2.8, 4.2], "optB88-vdW": [0.7, 2.7, 4.2], "RPBE": [-0.2, 2.0, 3.6], "range": [1.0, 0.9, 0.7], "range_without_RPBE": [0.1, 0.2, 0.1]}}, "backward": {"rev-vdW-DF2_zero_point_change_to_the_top_eV": -0.02, "rev-vdW-DF2_prefactor_over_the_top_at_300_°C_per_s": "6.4e+12", "log10_rate_constant_per_s": {"rev-vdW-DF2": [6.0, 7.2, 8.1], "r²SCAN+rVV10": [5.6, 6.9, 7.8], "optB88-vdW": [6.4, 7.5, 8.4], "RPBE": [6.1, 7.3, 8.2], "range": [0.8, 0.6, 0.6], "range_without_RPBE": [0.8, 0.6, 0.6]}}, "from_the_gas": {"about": "Of an ideal gas that is trapped at every collision, and then either leaves or takes this step, on 15 sites a nm².", "collisions_per_site_and_s_at_10_Pa": [4600.0, 4200.0, 3800.0], "log10_chance_per_collision": {"rev-vdW-DF2": [0.0, 0.0, 0.0], "r²SCAN+rVV10": [0.0, 0.0, 0.0], "optB88-vdW": [0.0, 0.0, 0.0], "RPBE": [-7.0, -6.7, -6.4], "range": [7.0, 6.7, 6.4], "range_without_RPBE": [0.0, 0.0, 0.0]}}}, "in_rev-vdW-DF2": {"apart": {"Al(C2H5)I2*": "Al to 2 Al and 1 Sc; I to 1 Al and 1 Sc; I to 1 Sc", "AlI2*": "Al to 2 Al and 1 Sc; I to 1 Sc (×2)", "C2H5*": "C to 1 Al and 1 Sc; C to 1 Sc"}, "along_the_path": {"before": {"eV_against_the_top_on_the_structures_mesh": -1.04, "parting_Al1–C2_Å": 1.98, "bonded": "Al to 2 Al and 1 Sc; I to 1 Sc; I to 1 Al and 1 Sc"}, "top": {"eV_against_the_top_on_the_structures_mesh": 0.0, "parting_Al1–C2_Å": 2.52, "bonded": "Al to 2 Al and 1 Sc; C to 1 Al; H to 1 Sc; I to 1 Sc (×2)"}, "after": {"eV_against_the_top_on_the_structures_mesh": -0.48, "parting_Al1–C2_Å": 4.52, "bonded": "Al to 2 Al and 1 Sc; C to 1 Al and 1 Sc; H to 1 Sc; I to 1 Sc"}}, "at_the_top": {"bonds_to_the_slab_Å": {"Al1–Al(s)": [2.57, 2.68], "Al1–Sc(s)": [2.97], "C2–Al(s)": [2.23], "H3–Sc(s)": [2.29], "I9–Sc(s)": [3.31], "I10–Sc(s)": [3.3]}, "own_bonds_Å": {"Al1–C2": 2.52, "C2–C5": 1.54, "Al1–I9": 2.58, "Al1–I10": 2.65}, "bader_charge_e": -1.28, "bader_charges_e": {"Al1": 0.88, "C2": -0.68, "C5": 0.02, "I9": -0.7, "I10": -0.68}, "work_function_eV": {"clean": 4.43, "with_it": 4.3}, "d_band_centre_of_the_bonded_atoms_when_clean_eV": 1.95, "largest_move_of_a_slab_atom_Å": 0.35, "wavenumbers_cm-1": "135i 26 32 36 46 54 85 97 135 141 185 221 287 315 328 572 854 942 962 1140 1164 1358 1394 1426 1431 2692 2750 2925 2985 2999", "structure_Å": "Al1 0.00 0.00 1.91; C2 0.05 2.52 2.09; H3 -0.71 3.34 1.96; H4 -0.61 1.88 2.73; C5 1.20 3.02 2.97; H6 2.02 2.29 3.04; H7 1.62 3.96 2.57; H8 0.85 3.23 4.00; I9 2.03 -0.84 3.26; I10 -2.39 -0.44 2.96; Sc(s) 2.08 -0.81 -0.05; Al(s) -0.78 -1.00 -0.32; Al(s) 0.76 1.82 0.10; Sc(s) -0.78 4.18 -0.16; Sc(s) -3.65 -0.80 -0.07"}}, "notes": ["No barrier was sought between the gas and its adsorbed state."], "run_times": ["a search for a fragment's poses with the learned potential PET-MAD (74 atoms): 349 s on 16 vCPUs (AMD EPYC).", "a search for a step's saddles with the learned potential PET-MAD (74 atoms): 937 s on 16 vCPUs (Intel Xeon).", "rev-vdW-DF2 search for a saddle and its ends in our DFT code, with the learned potential PET-MAD choosing the steps, 2 runs (74 atoms): 760 to 1,891 s each on 16 vCPUs (AMD EPYC, Intel Xeon).", "rev-vdW-DF2 relaxation of a slab in our DFT code (64 atoms): 17 s on 16 vCPUs (AMD EPYC).", "rev-vdW-DF2 single point on a slab in our DFT code, with a search for lower electronic states, 3 runs (64 to 74 atoms): 14 to 172 s each on 16 vCPUs (AMD EPYC).", "r²SCAN+rVV10 single point on a slab in our DFT code, with a search for lower electronic states, 2 runs (64 to 74 atoms): 59 to 104 s each on 16 vCPUs (AMD EPYC).", "optB88-vdW single point on a slab in our DFT code, with a search for lower electronic states, 2 runs (64 to 74 atoms): 23 to 37 s each on 16 vCPUs (AMD EPYC).", "RPBE single point on a slab in our DFT code, with a search for lower electronic states, 2 runs (64 to 74 atoms): 12 to 36 s each on 16 vCPUs (AMD EPYC).", "searches for saddles and their ends with a learned potential, and not DFT (74 atoms): 14 s on one shared H100.", "rev-vdW-DF2 force constants of an adsorbate by finite differences in our DFT code, 2 runs (74 atoms): 250 to 280 s each on 16 vCPUs (AMD EPYC)."]}